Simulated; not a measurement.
{"material": "amorphous Sb₃₃Se₄₅Te₂₂", "family": "infrared chalcogenide glasses", "design": {"base": "Se", "second": "Sb", "second_percent": 33, "third": "Te", "third_percent": 22, "fourth": null, "fourth_percent": 0}, "nominal_atomic_percent": {"Sb": 33.0, "Se": 45.0, "Te": 22.0}, "method": "One cell of this glass. A learned potential (a NEP) made a melt of about 100 atoms at 1400 K. The DFT code then cooled it on r²SCAN+rVV10's own forces, from 1200 to 300 K at 14 K/ps under 0.3 GPa, at Γ, with large-core PAW datasets, a cutoff of 300 eV, a smearing of 0.15 eV, steps of 10 fs and a loose convergence of the electrons. It then relaxed the atoms and the volume at 0 K, with its usual datasets. One cell's values scatter about the glass's. The load was chosen to bring six trial glasses near their measured densities when a learned potential cooled them. So fast a quench leaves more disorder than a real glass has, and the composition may really crystallise or unmix. The DFT code calculated the cells in r²SCAN+rVV10 at Γ, without spin. A cell counts as relaxed if no force is over 0.15 eV/Å. A learned potential proposes how the ions follow a strain or a field, and directions in which it slides are pinned. That can leave one cell's modulus a fifth too high. The moduli are Voigt's averages, an upper bound. Neighbours are counted within 0.4 Å of the sum of their covalent radii but not across four-membered rings, and their means are over the atoms. The mean bond length averages each kind of bond's median. The formation energy is from the elements' crystals, in the same build and at the same cutoff but on their own k-meshes, with no correction. The electrons' responses are plain r²SCAN's. ε∞ and the Born charges are by perturbation theory, on a shifted 2×2×2 mesh. The spectrum is the DFT code's, of independent electrons on a 2×2×2 mesh, with the empty bands raised by HSE06's shift. Tauc's line is fitted where α is 100,000 to 400,000 per cm. The index is at 1550 nm, from that spectrum alone. The index leaves out the defects' absorption, below the Tauc gap or under 0.25 eV in r²SCAN. From that cut up to the foot of the range of Tauc's fit, or to 0.2 eV above the cut if that is higher, ε₂ is capped by a curve of Tauc's form, (1 − cut/E)², which is scaled to meet the spectrum there, so that ε₂ falls to zero with no step. That shape is a choice. The cut, and the share of ε₂ that the cap keeps, are the whole glass's. A nearly gapless cell's index can be a fifth from the others'. In plain r²SCAN this cell's gap is 1.02 eV at Γ, but 0.96 eV on the spectrum's mesh, so a gap at Γ overstates its band gap.", "check_against_measurements": "None of these values has been checked against measurements.", "atoms_in_the_cell": {"Sb": 32, "Se": 44, "Te": 22}, "density_g_per_cm3": 5.177, "youngs_modulus_gpa": null, "mean_coordination": 2.449, "mean_bond_length_angstrom": 2.68, "formation_energy_ev_per_atom": -0.094, "static_dielectric_constant": 25.058, "refractive_index": 3.4, "tauc_gap_ev": 1.254, "bulk_modulus_gpa": null, "shear_modulus_gpa": null, "electronic_dielectric_constant": 11.171, "hse06_gap_between_levels_at_gamma_ev": 1.367, "failures": [], "structure_relaxed_by_dft": {"cubic_cell_side_angstrom": 14.835, "positions_angstrom": {"Sb": [[7.172, 11.383, 10.443], [7.485, 0.417, 9.186], [9.44, 0.847, 3.665], [13.454, 2.87, 11.282], [14.734, 10.563, 1.878], [7.013, 7.032, 7.045], [14.497, 1.77, 4.07], [2.728, 12.659, 3.627], [6.635, 12.5, 14.428], [10.142, 10.921, 13.026], [11.357, 3.861, 14.74], [0.055, 9.147, 12.866], [3.52, 9.647, 1.082], [8.613, 11.879, 5.784], [11.857, 12.538, 3.792], [2.39, 7.275, 5.901], [8.174, 5.8, 3.251], [5.596, 0.319, 4.682], [6.975, 4.725, 14.456], [10.372, 8.707, 4.861], [11.945, 4.96, 3.519], [5.323, 5.332, 10.833], [11.283, 14.004, 10.911], [3.378, 3.408, 5.557], [1.429, 3.907, 14.682], [9.499, 7.122, 13.168], [13.415, 13.179, 14.056], [4.328, 9.435, 5.576], [8.879, 4.553, 10.031], [7.344, 3.565, 6.971], [4.272, 13.061, 8.005], [11.769, 1.847, 8.265]], "Se": [[7.347, 6.8, 10.194], [9.819, 10.849, 3.341], [13.746, 14.782, 5.812], [10.499, 13.692, 5.759], [8.41, 12.869, 8.479], [5.016, 0.771, 8.374], [10.202, 1.859, 10.321], [1.679, 6.391, 0.666], [3.904, 3.926, 8.047], [12.975, 8.63, 4.257], [7.375, 14.196, 3.002], [2.636, 10.729, 7.081], [13.066, 3.991, 9.011], [2.088, 14.445, 7.702], [12.158, 2.702, 4.802], [3.386, 0.32, 3.217], [9.676, 7.017, 7.509], [11.536, 8.718, 13.158], [4.695, 11.822, 1.777], [13.39, 3.992, 1.568], [7.944, 13.263, 12.071], [2.171, 9.386, 3.274], [7.16, 7.886, 4.537], [10.516, 6.219, 0.584], [0.434, 13.116, 2.384], [12.896, 11.98, 11.794], [4.043, 5.744, 4.675], [13.988, 5.108, 12.622], [5.99, 9.27, 7.749], [8.443, 1.21, 6.866], [9.287, 9.92, 10.777], [12.361, 7.983, 9.518], [10.152, 10.156, 7.004], [13.332, 0.098, 9.544], [12.371, 11.331, 0.723], [5.032, 6.048, 13.352], [11.086, 14.348, 2.136], [0.502, 10.604, 9.847], [5.258, 12.761, 5.578], [3.476, 3.814, 1.539], [6.397, 6.416, 1.516], [1.499, 10.898, 14.61], [10.676, 5.31, 11.7], [13.66, 6.415, 4.885]], "Te": [[2.976, 3.695, 12.295], [2.35, 0.263, 14.321], [5.581, 10.325, 13.056], [11.314, 0.179, 13.538], [6.926, 3.052, 11.443], [2.91, 6.306, 8.519], [5.427, 2.5, 0.639], [0.616, 3.694, 5.893], [6.746, 3.494, 4.222], [2.773, 9.39, 9.742], [0.702, 12.937, 6.164], [9.952, 4.67, 6.493], [1.385, 2.223, 10.615], [3.69, 12.187, 11.543], [9.183, 2.796, 1.416], [14.435, 6.892, 10.82], [4.673, 14.41, 12.87], [0.789, 14.69, 12.16], [2.493, 7.896, 12.205], [8.039, 9.855, 14.812], [14.239, 7.498, 0.273], [14.034, 9.185, 8.106]]}}, "notes_on_the_results": {"why_null": "Values of youngs_modulus_gpa, bulk_modulus_gpa and shear_modulus_gpa that aren't known to be sound are left out."}, "run_times": ["melt and quench on a learned NEP in LAMMPS, and an anneal on PET-MAD-S 1.6, of which only 4 hot melts are used here, 6 runs (98 to 102 atoms): 1,035 to 1,660 s each on 4 vCPUs (AMD EPYC).", "r²SCAN+rVV10 dynamics in the DFT code, for one of a quench's four stages, 16 runs (98 to 102 atoms): 164 to 405 s each on one H100.", "r²SCAN+rVV10 relaxation, 4 runs (98 to 102 atoms): 329 to 728 s each on 8 vCPUs (Intel Xeon).", "r²SCAN optical spectrum and HSE06 levels in the DFT code, 4 runs (98 to 102 atoms): 134 to 274 s each on 16 vCPUs (AMD EPYC, Intel Xeon).", "r²SCAN+rVV10 elastic constants in the DFT code, with the ions' moves proposed by the learned potential PET-MAD-S 1.6, 4 runs (98 to 102 atoms): 158 to 251 s each on 16 vCPUs (AMD EPYC).", "r²SCAN response to a field in the DFT code, 4 runs (98 to 102 atoms): 23 to 25 s each on one H100.", "r²SCAN+rVV10 force constants in the DFT code, along moves proposed by the learned potential PET-MAD-S 1.6, 4 runs (98 to 102 atoms): 136 to 289 s each on 16 vCPUs (AMD EPYC, Intel Xeon)."]}